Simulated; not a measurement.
{"formula": "Sr2MgPd4Si3", "space_group": "P-4m2", "property": "Bader charges", "method": {"name": "r²SCAN, with Bader's analysis of the density", "program": "our DFT code", "known_error": "In our tests on over 100 crystals, our DFT code's and VASP's mean charges of an element differed by 0.01 e in the median, and by about 0.3 e at most, in perchlorates, where our DFT code's match a calculation with all the electrons."}, "notes": ["Sites are numbered by element in the order of the structure's list, and are given only where an element's atoms differ by 0.05 e or more.", "A Bader charge is not an oxidation state: in a salt it's usually smaller, and in an alloy it also counts how the atoms share the space.", "Our own script averages the atoms' charges, and gives any maximum of the density on a bond between two like atoms of a non-metal or metalloid to those atoms.", "Electrons between the atoms, as in an electride, count as an atom's unless the density has a maximum there."], "values": {"mean_charges_e": {"Sr": 1.39, "Mg": 1.51, "Pd": -1.1, "Si": 0.04}, "charges_of_unlike_sites_e": {"Pd1": -0.79, "Pd2": -0.8, "Pd3": -1.41, "Si1": -0.36, "Si2": 0.24}, "mean_basin_volumes_Å3": {"Sr": 17.8, "Mg": 6.5, "Pd": 23.8, "Si": 18.1}}, "structure": {"cell": {"a": 4.341, "c": 10.163}, "sites": [["Sr", "2g", 0, 0.5, 0.255], ["Mg", "1a", 0, 0, 0], ["Pd", "1c", 0.5, 0.5, 0.5], ["Pd", "1d", 0, 0, 0.5], ["Pd", "2g", 0, 0.5, 0.8604], ["Si", "1b", 0.5, 0.5, 0], ["Si", "2g", 0, 0.5, 0.6182]], "relaxed_in": "r²SCAN", "starting_structure": "a calculated one from the Alexandria database"}, "ground_state": {"method": "r²SCAN", "program": "our DFT code", "energy_above_hull_meV_per_atom": 33, "magnetic_order": "none"}, "run_times": {"this_property": ["Our DFT code, r²SCAN single point with Bader charges (10 atoms, 486 k-points): 29 s on 4 vCPUs (AMD EPYC)."]}}